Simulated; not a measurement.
{"formula": "Ca3LaPt4", "space_group": "P4/mmm", "property": "plasma frequency and Fermi velocity", "method": {"name": "r²SCAN", "program": "The DFT code and BoltzTraP2 26.3.1", "known_error": "In our tests on 28 metals, its plasma frequencies missed the measured ones by 13% in the median and were mostly too high, most of all in the magnets Fe and FeSn, at 1.7 and 2.6 times the measured."}, "notes": ["BoltzTraP2 interpolated the bands from 126 irreducible k-points. The sums over the Fermi surface are at 300 K, without spin–orbit coupling. The plasma frequency is Drude's, unscreened. All electrons are taken to have one mean free path λ, which isn't calculated. Correlations that make electrons heavier are left out."], "values": {"plasma_frequency_eV": 4.79, "rms_fermi_velocity_1e5_m_per_s": 7.94, "resistivity_times_mean_free_path_1e-16_ohm_m2": 18.4, "lowest_plasma_frequency_eV": 4.55, "highest_plasma_frequency_eV": 4.9, "resistivity_times_mean_free_path_along_best_axis_1e-16_ohm_m2": 17.4, "resistivity_times_mean_free_path_along_worst_axis_1e-16_ohm_m2": 20.8}, "structure": {"cell": {"a": 4.984, "c": 7.004}, "sites": [["Ca", "1a", 0, 0, 0], ["Ca", "1b", 0, 0, 0.5], ["Ca", "1c", 0.5, 0.5, 0], ["La", "1d", 0.5, 0.5, 0.5], ["Pt", "4i", 0, 0.5, 0.2484]], "relaxed_in": "r²SCAN", "starting_structure": "a calculated one from the Alexandria database"}, "ground_state": {"method": "r²SCAN", "program": "dft", "energy_above_hull_meV_per_atom": 38, "magnetic_order": "none"}, "notes_on_the_results": {"notes": ["The plasma frequency is 4.90 eV in the ab plane and 4.55 along c, with a root mean square of 4.79. On their own k-mesh, these sums have 0.30 states per eV and atom at the Fermi level.", "The resistivity times λ is 17.4 × 10⁻¹⁶ Ω m² in the ab plane and 20.8 along c, with a harmonic mean of 18.4."]}, "run_times": {"this_property": ["r²SCAN single point with band energies, 2 runs (8 atoms, 256 k-points): 17 s (bands at 54 k-points) and 18 s (bands at 126 k-points) on 4 vCPUs (AMD EPYC).", "r²SCAN single point with band energies (8 atoms, 256 k-points, bands at 320 k-points): 10 s on 16 vCPUs (AMD EPYC).", "BoltzTraP2, band interpolation and Boltzmann transport, 2 runs (8 atoms, 5 bands): 9 s (54 irreducible k-points) and 9 s (126 irreducible k-points) on 4 vCPUs (AMD EPYC).", "Together these used 6.2 vCPU-minutes."]}}